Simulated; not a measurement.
{"formula": "SrWO4", "space_group": "I4_1/a", "property": "the gap in a hybrid whose share of exact exchange follows the crystal's screening", "method": {"name": "a dielectric-dependent hybrid, starting from the crystal as relaxed in r²SCAN", "program": "dft", "run_in": "DD-r²SCANH with spin–orbit coupling", "in_general": "DD-r²SCANH is r²SCAN with a share 1/ε∞ of exact exchange at every range. Elements beyond Ni bring spin–orbit coupling, except beside some lanthanides. Zero-point motion, narrowing wide gaps by up to 1 eV, is omitted. Allowing for both, over 39 solids (Riemelmoser et al., 2026, Nat. Commun. 17, 8323) its mean error was 0.1 eV for gaps under 4.5 eV and 0.4 above. HSE06 rivals it only below 2 eV. The DFT code gives the permittivity and the levels, and our own scripts find the band edges among them.", "caveats": ["This hybrid has no fitted number, but its authors chose r²SCAN as its base by agreement with measured band gaps, and this crystal may have been among those compared."]}, "notes": ["The DFT code calculated the crystal as relaxed in r²SCAN, with no atom moved, in the dielectric-dependent hybrid DD-r²SCANH, which here is r²SCAN with 29.9% exact exchange at every range."], "structure": {"origin_choice": 2, "cell": {"a": 5.431, "c": 11.93}, "sites": [["Sr", "4a", 0, 0.25, 0.125], ["W", "4b", 0, 0.25, 0.625], ["O", "16f", 0.1411, 0.015, 0.7076]], "relaxed_in": "r²SCAN", "starting_structure": "a calculated one from the Materials Project"}, "values": {"band_gap_by_DD-r²SCANH_in_eV": 7.55, "excess_of_the_least_direct_gap_over_the_band_gap_by_DD-r²SCANH_in_eV": 0, "electronic_permittivity_by_r²SCAN": 3.34}, "notes_on_the_results": {"notes": ["That share is the inverse of the electronic permittivity, which by perturbation theory in r²SCAN is 3.34, the mean of the principal values 3.33, 3.33 and 3.37.", "Band gap in DD-r²SCANH, with spin–orbit coupling: 7.55 eV, direct, at Γ. Without the coupling the band gap is 7.60 eV."]}, "run_times": {"this_calculation": ["r²SCAN DFPT permittivity and Born charges with their ground state (12 atoms, 75 k-points, 75-point k-mesh for the density and further k-points of its own for the field's response): 22 s on 16 vCPUs (Intel Xeon).", "r²SCAN-based global hybrid single point with band energies (12 atoms, 32 k-points, bands at 3 k-points): 37 s on 16 vCPUs (AMD EPYC).", "r²SCAN+SOC single point with band energies (12 atoms, 32 k-points, with a search for the band edges over many further k-points): 12 s on 16 vCPUs (AMD EPYC).", "r²SCAN-based global hybrid+SOC single point (12 atoms, 32 k-points): 75 s on 16 vCPUs (AMD EPYC).", "Together these used 39 vCPU-minutes."]}}